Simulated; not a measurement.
{"formula": "Ti8AuSn2", "space_group": "C2/m", "property": "Mössbauer parameters", "of": {"nucleus": "197Au"}, "method": {"name": "r²SCAN", "program": "dft", "known_error": "Those of linear gold(I) were 11 to 38% too small, and those of square-planar gold(III) up to 1.9 mm/s off, most of all where the measured one is near zero. These runs use the DFT code's usual PAW data, as the ground state did."}, "notes": ["The hyperfine field rests on the calculated magnetic order, leaves out its orbital and dipolar parts, which can be as large, and isn't given as a value. It has hardly been tested at this nucleus, and may be several times off.", "Spin–orbit coupling is left out, which can move the gradients at and beside Au and Sn. In our tests it moved some heavy elements' by next to nothing, and Bi's in Bi₂Se₃ by over half.", "The gradients are those of the magnetic state, whose order, uneven filling of the orbitals or slight distortion can give a site a gradient or an asymmetry that the structure's symmetry forbids.", "The line was fitted to shifts from −1.47 to +2.45 mm/s, so one outside that range may be further off.", "The remaining notes are on the crystal's structure and ground state.", "r²SCAN can give a metal moments that are too large, or that the real one lacks, and can choose the wrong order."], "structure": {"cell": {"a": 15.693, "b": 4.658, "c": 5.402, "beta": 92.14}, "sites": [["Ti", "4i", 0.0864, 0, 0.5494], ["Ti", "4i", 0.1707, 0, 0.1167], ["Ti", "4i", 0.2669, 0, 0.6599], ["Ti", "4i", 0.4544, 0, 0.7191], ["Au", "2a", 0, 0, 0], ["Sn", "4i", 0.3525, 0, 0.1936]], "relaxed_in": "r²SCAN", "starting_structure": "a calculated one from the Alexandria database"}, "values": {"sites": {"Au": {"isomer_shift_mm_per_s": null, "quadrupole_splitting_mm_per_s": -3.51, "Vzz_1e21_V_per_m2": -31.8, "asymmetry": 0.49, "Vzz_axis": "at 51° to its shortest bond (to Ti)", "contact_hyperfine_field_T": null}}}, "ground_state": {"method": "r²SCAN", "program": "dft", "energy_above_hull_meV_per_atom": 66, "magnetic_order": "antiferromagnetic"}, "notes_on_the_results": {"notes": ["The parameters are for atoms at rest. Velocities are for the γ ray of 77.3 keV. The splitting has the sign of eQVzz, for the ground level's tabulated quadrupole moment Q of +547 mb (Stone, IAEA, INDC(NDS)-0833, 2021).", "At Au the isomer shift comes out as +5.58 mm/s.", "At Au the calculation gives a contact hyperfine field of zero.", "By Löwdin's projections in the DFT code, Au's d orbitals hold 9.56 electrons, and dxy + dx²−y² − (dxz + dyz)/2 − dz² is +0.03, with z along the axis of Vzz. These counts move charge from anions to cations, so they compare only between sites with like neighbours, and to about 0.03 electron. A positive imbalance makes Vzz more positive, but uneven p orbitals, which aren't counted, often outweigh it.", "The isomer shift is against a source in Pt, from the density at the nucleus by a straight line that is fitted to the measured shifts of 12 sites. It misses those by nearly a fifth of their range, so the shift isn't given as a value."]}, "run_times": {"this_property": ["r²SCAN single point with electric field gradients (11 atoms, 972 k-points, spin-polarised): 2.9 min on 16 vCPUs (Intel Xeon).", "r²SCAN single point with electric field gradients on a coarser k-mesh as a check (11 atoms, 480 k-points, spin-polarised): 1.9 min on 16 vCPUs (Intel Xeon).", "r²SCAN single point (11 atoms, 480 k-points, spin-polarised): 69 s on 16 vCPUs (AMD EPYC).", "Together these used 95 vCPU-minutes."]}}